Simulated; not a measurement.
{"formula": "CrTiN2", "space_group": "R-3m", "property": "optical response and colour of a metal", "method": {"name": "r²SCAN", "program": "dft", "known_error": "In our tests on 21 metals, its reflectance near 633 nm missed the measured one by 4 percentage points in the median, but by 19 to 28 in copper, TiN and AuAl₂, and in an earlier test by 38 in VN."}, "notes": ["The spectrum is that of independent particles, without local fields or spin–orbit coupling. The free electrons' damping isn't calculated, but taken as 0.1 eV. The transitions between bands are smeared by 0.1 eV, and their lifetimes, which would smooth peaks and dips, are left out.", "A reflectance is a flat surface's at normal incidence, and the colour is that of its mirror reflection in daylight. They and ε are means over polarisations. The film is free-standing and has that mean ε, and the sunlight is AM1.5G. The sphere is far smaller than the wavelength, and a value for a range is a mean over photon energy. The dip is the lowest clear local minimum from 390 to 750 nm, and its place is only rough.", "These are the figures of the magnetic order that is given, and can change much with that order. The plasma energy and colour can be far off if the moments are false.", "The lowest plasmon is taken as the first energy at which ε₁ rises through zero with an ε₂ under 2, or under 5 if that zero is sharp. The strongest peak of energy loss can lie far higher. Over 8 eV ε₁ often grazes zero, so the plasmon can be many eV wide, and another zero could have counted. Its energy hasn't been tested against measurement.", "The remaining notes are on the crystal's structure and ground state.", "r²SCAN can give a metal moments that are too large, or that the real one lacks, and can choose the wrong order."], "values": {"unscreened_plasma_energy_of_free_electrons_eV": 4.52, "least_unscreened_plasma_energy_over_polarisations_eV": 3.7, "polarisation_of_plasmon_and_onset": "across c", "lowest_plasmon_eV": 12.15, "interband_onset_eV": null, "reflectance_percent": {"450 nm": 34, "550 nm": 30, "633 nm": 39, "650 nm": 41}, "permittivity_at_633_nm": {"ε1": 0.76, "ε2": 9.4}, "dip_in_reflectance": {"wavelength_nm": 530, "reflectance_percent": 29}, "interband_ε2": {"0.5 eV": 16, "0.75 eV": 9.8, "1 eV": 16, "1.25 eV": 14, "1.5 eV": 9.3, "2 eV": 8.6, "3 eV": 10, "5 eV": 8.3}, "colour_CIELAB": {"L*": 63, "a*": 9, "b*": -2, "C*": 9}, "sunlight_absorbed_by_an_opaque_piece_percent": 53, "daylight_through_a_10_nm_film_percent": 49, "width_of_hyperbolic_range_eV": 0.19, "absorption_of_a_small_sphere_in_water_um2_per_um3": {"400 to 700 nm": 15, "700 to 1350 nm": 11}, "mean_interband_ε2_from_800_to_2500_nm": 13}, "structure": {"cell": {"a": 2.993, "c": 14.196}, "sites": [["Cr", "3a", 0, 0, 0], ["Ti", "3b", 0, 0, 0.5], ["N", "6c", 0, 0, 0.252]], "relaxed_in": "r²SCAN", "starting_structure": "a calculated one from the Materials Project"}, "ground_state": {"method": "r²SCAN", "program": "dft", "energy_above_hull_meV_per_atom": 29, "magnetic_order": "ferrimagnetic"}, "notes_on_the_results": {"notes": ["The free electrons' plasma energy is 4.52 eV (4.9 across c and 3.7 along c). The plasmon is given for light polarised across c, where the crystal conducts best. That polarisation's ε₁ first rises through zero at 1.57 eV, but with an ε₂ of 7.5 that is too damped to count as a plasmon. The lowest zero that is sharp, or has little loss, is the plasmon at 12.15 eV.", "Up to 8 eV, the mean ε₂ of the transitions between bands has local peaks of 22 at 1.1 eV, 10 at 3.0 eV and 9.1 at 6.4 eV. For light polarised across c, the ε₂ of the transitions between bands is already over 1 at 0.3 eV, the lowest energy that is looked at, so no onset is given. A clear window, in which it stays under 1 just above the plasmon, is looked for only where the plasmon lies under 5 eV.", "At 633 nm, by axis, ε is 0.95 + 7.2i across c and 0.37 + 14i along c. Depending on the polarisation, it reflects 34% across c and 47% along c, a contrast of 13 points.", "Between 0.5 and 5 eV, a small sphere of it in water absorbs with its most prominent peak at 4.16 eV, where its cross-section for each volume is 40 μm² per μm³ and ε is 1.7 + 7.2i for the polarisation that absorbs most. The sphere's plasmon needs ε₁ near −3.5 and a small ε₂.", "From 0.79 eV to 0.98 eV the crystal is hyperbolic: ε₁ is negative for one polarisation and positive for another, and in both larger in size than ε₂. The loss matters least at 0.84 eV, where ε is −26 + 14i across c and 13 + 6.6i along c. Its lower end is set by the positive ε₁, and just beyond it ε is 6.0 + 6.6i along c. Its upper end is set by the negative ε₁, and just beyond it ε is −13 + 13i across c."]}, "run_times": {"this_property": ["r²SCAN single point with independent-particle optics (4 atoms, 6,125 k-points, 45 bands, k·p interpolation between the k-points, spin-polarised): 33 s on 16 vCPUs (AMD EPYC)."]}}